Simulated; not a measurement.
{"formula": "MgZn3S4", "space_group": "I-42m", "property": "point defect", "of": {"defect": "Mg on Zn's site", "site": ["Zn", "4d", 0, 0.5, 0.25]}, "method": {"name": "r²SCAN supercell at one k-point, searched from several starting structures in PBEsol, corrected for its size, and set against HSE06's band edges", "program": "VASP 6.6.1, with our DFT code for the band edges and the permittivity, and pydefect 0.10.1 for the correction"}, "notes": ["An electron that might trap itself beside it wasn't sought. Only the nearest neighbours are listed, so longer bonds may be left out. HSE06 often makes so wide a gap too narrow, by a few tenths of an eV or, in the widest, by over 2 eV, so levels may lie further from one edge or both than is given, and one just inside the true gap may be missed. The edges' error also passes into the formation energies of charged states, and of those with a shallow or localised carrier.", "The remaining notes are on the crystal's structure and ground state.", "The gap in r²SCAN is typically 20 to 30% too narrow, by our tests."], "structure": {"cell": {"a": 5.459, "c": 10.907}, "sites": [["Mg", "2a", 0, 0, 0], ["Zn", "2b", 0, 0, 0.5], ["Zn", "4d", 0, 0.5, 0.25], ["S", "8i", 0.2423, 0.2423, 0.3718]], "relaxed_in": "r²SCAN", "starting_structure": "a calculated one from the Alexandria database"}, "values": {"host_band_gap_eV": 3.62, "stable_charges": [0], "transition_levels": [], "formation_energy_with_fermi_level_at_valence_band_top_eV": {"+2": 1.06, "0": 0.07}, "formation_energy_with_fermi_level_in_mid_gap_eV": 0.07, "growth_for_these_energies": {"favours_the_defect": "most", "chemical_potentials_from_elements_at_0_K_eV": {"Mg": -1.39, "Zn": 0.0}, "in_equilibrium_with": ["the phases into which the crystal would decompose, in its place", "solid MgS from the Materials Project", "solid ZnS from the Materials Project"]}}, "ground_state": {"method": "r²SCAN", "program": "our DFT code", "energy_above_hull_meV_per_atom": 17, "magnetic_order": "none"}, "notes_on_the_results": {"notes": ["Charges from +2 to −2 were calculated, in a supercell of 48 atoms whose images lie 10.2 Å apart. There, at one mean-value k-point, away from Γ, VASP relaxed 17 defect structures with PBEsol, and then, with r²SCAN, the best at each charge that the defect held. A relaxation stops, often at its first step in the second functional, once it is predicted to gain under 4 meV more in the first or 8 meV in the second, and that gain is counted. One that runs out of steps may have up to 50 meV left. The size correction (after Kumagai and Oba) uses a static permittivity of 7.9 to 8.0 by axis. Of two sites it is on the one that is lowest at a charge of 0, by 0.05 eV in PBEsol. Its other charges were started only there, and on another site its levels may differ.", "Aligned by the mean electrostatic potential, HSE06's valence-band top lies 0.46 eV below r²SCAN's, and its conduction-band bottom 0.16 eV above r²SCAN's, whose gap is 3.00 eV with the supercell's settings. Unless it is said below, a deep level stays put while those edges move, so its depth changes by that edge's shift.", "The defect is neutral at every Fermi level, with no level in the gap. No positive state was found to be stable in the gap (though the crossing (+2/0) lies only 0.50 eV inside the valence band).", "At a charge of 0, it has 4 S at 2.41 Å, where Zn had 4 S at 2.34 Å.", "These energies put the crystal 17 meV per atom above its competing phases of other formulas, which is within the functional's error, so it is taken as level with them, which narrows the chemical potentials' range or fixes them."], "on_the_method": {"known_error": "This sort of defect wasn't checked systematically, but donors' levels deeper than 0.1 eV were 0.4 eV from measured ones on average, and anion vacancies' 0.6 eV; formation energies were 0.5 eV off for Schottky and Frenkel pairs, nearly all in halides, and a like calculation of neutral oxygen vacancies was 0.8 eV off."}}, "run_times": {"this_property": ["Our DFT code, r²SCAN single point (8 atoms, 75 k-points): 7 s on 4 vCPUs (AMD EPYC).", "Our DFT code, HSE06 single point (8 atoms, 75 k-points): 20 s on 16 vCPUs (AMD EPYC).", "Our DFT code, r²SCAN single point with band energies (8 atoms, 147 k-points, bands at 4 k-points): 10 s on 4 vCPUs (AMD EPYC).", "Our DFT code, r²SCAN DFPT Γ-point phonons, permittivity and Born charges with their ground state (8 atoms, 5×5×5 k-mesh, further k-points of its own for the field's response): 21 s on 16 vCPUs (AMD EPYC).", "pydefect, finite-size charge corrections, 15 runs: 2 to 4 s each on 4 vCPUs (Intel Xeon), summing to 35 s.", "Its runs, timed or not, include those on the perfect crystal, and any on an element, but not those behind its hull of competing phases."]}}